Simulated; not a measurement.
{"formula": "Li2SrTa2O7", "space_group": "I4/mmm", "property": "refractive index and optical absorption", "method": {"name": "r²SCAN by independent particles, moved to HSE06's gap, without excitons, local fields, phonons or spin–orbit coupling", "program": "dft", "known_error": "In our tests on 54 crystals with direct gaps over 1.2 eV, it missed the refractive index measured below the gap by 3% on average, while Abbe numbers were about a quarter too high, and absorption near the edge was often only half the measured."}, "notes": ["The onsets share the error of HSE06's gap. In our tests on 25 oxides of early transition metals to which it gave 2 to 4 eV, HSE06 missed the measured gap, mostly an edge of absorption, by 0.4 eV on average, and was usually too wide.", "The remaining notes are on the crystal's structure and ground state.", "The gap in r²SCAN is typically 20 to 30% too narrow, by our tests."], "caution": "Some of these results are doubtful; see the notes after them.", "values": {"refractive_index_at_long_wavelengths": 2.0, "electronic_permittivity": 4.0, "refractive_index_at_589_nm": 2.04, "refractive_index_at_589_nm_by_polarisation": {"across c": 2.04, "along c": 2.06}, "birefringence_at_long_wavelengths": 0.029, "birefringence_at_589_nm": 0.025, "abbe_number": 32, "onset_of_direct_absorption_at_1_per_μm_eV": 4.85, "onset_above_band_gap_eV": 1.16, "onset_of_direct_absorption_at_10_per_μm_eV": 5.01, "direct_absorption_at_589_nm_per_μm": 0, "efficiency_of_an_ideal_solar_cell_0.5_μm_thick_by_direct_absorption_percent": 0.0}, "structure": {"cell": {"a": 3.948, "c": 18.17}, "sites": [["Li", "4d", 0, 0.5, 0.25], ["Sr", "2a", 0, 0, 0], ["Ta", "4e", 0, 0, 0.3846], ["O", "2b", 0, 0, 0.5], ["O", "4e", 0, 0, 0.2816], ["O", "8g", 0, 0.5, 0.1047]], "relaxed_in": "r²SCAN", "starting_structure": "a calculated one from the Materials Project"}, "ground_state": {"method": "r²SCAN", "program": "dft", "energy_above_hull_meV_per_atom": 0, "magnetic_order": "none"}, "notes_on_the_results": {"notes": ["Every transition is moved up by 1.01 eV, which makes the least direct gap 4.16 eV, as in HSE06. The band gap in HSE06 is 3.69 eV, and without phonons nothing is absorbed between the two.", "The transition across r²SCAN's least direct gap, at Γ, is forbidden or nearly so: its Kane energy 2|p|²/m is under 0.01 eV. The first transition at that point whose mean Kane energy is 1 eV or more lies 0.70 eV higher.", "Direct absorption that is under 1 per μm, but can still matter in a thick piece, begins at the least direct gap of 4.16 eV.", "Some polarisation reaches 1 per μm at 4.85 eV, and at 5.62 eV all of them do, a spread of 0.77 eV. By axis, it is first reached at 4.85 eV across c and 5.62 eV along c.", "Up to 11 eV, the mean ε₂, smoothed, has peaks of 6.0 at 7.1 eV and 4.7 at 10.1 eV.", "Spin–orbit coupling, which is left out, narrows the least direct gap by 0.07 eV, and may move the onsets by as much."]}, "run_times": {"this_property": ["HSE06 single point with band energies (12 atoms, 64 k-points, bands at 2 k-points): 16 s on 16 vCPUs (AMD EPYC).", "r²SCAN single point with independent-particle optics, 2 runs (12 atoms, 147 k-points): 7 s (1 k-point for the optics, 34 empty bands) and 58 s (48 empty bands) on 4 vCPUs (AMD EPYC).", "Together these used 8.6 vCPU-minutes."]}}